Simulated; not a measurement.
{"formula": "Cu8O8(NO3)", "space_group": "Fmm2", "property": "phonon spectrum", "method": {"name": "harmonic phonons by finite displacements in r²SCAN", "program": "Our DFT code for the forces and phonopy 4.13 for the interpolation, with our own scripts for the force constants and sums", "known_error": "In our tests of r²SCAN, 11 of 136 crystals with a measured structure had an imaginary mode, and in 7 crystals whose lowest mode was at 20i to 73i cm⁻¹, VASP's lay within 9 cm⁻¹ of it."}, "notes": ["The force constants are from frozen waves at 6 distinct wavevectors, on a superlattice that is at least 12 Å across. The softest waves were calculated again with more k-points.", "Its magnetic state has less symmetry than its space group, as has any distortion that comes with it, which can split modes, and where it makes two kinds of one named point, the softer is listed.", "The electrons are smeared by 0.15 eV, which weakens any anomaly that comes from the Fermi surface.", "The zone's boundary is listed only where a wave doubles the cell.", "The forces are those of its calculated ferrimagnetic order at 0 K.", "The k-points can move a metal's low modes far: in our tests a denser mesh raised one by half in one metal, and made a large imaginary one real in another.", "The spectrum is that of this magnetic state, and weak moments that the real metal lacks could hide an instability.", "The dispersion's lines are in the reciprocal axes of the conventional cell, and run from Γ up to the wave that doubles the primitive cell. A point with * is interpolated, which is least sure for the lowest branches, and can make a real mode imaginary. The moments make some equivalent directions unlike. Each line is only one of those, and its indices don't say which.", "A negative frequency is an imaginary one.", "Wavevectors q are in the reciprocal axes of the conventional cell.", "The remaining notes are on the crystal's structure and ground state.", "Without a U, r²SCAN can turn an insulating oxide or halide with moments into a metal.", "r²SCAN can give a metal moments that are too large, or that the real one lacks, and can choose the wrong order."], "caution": "Some of these results are doubtful; see the notes after them.", "structure": {"cell": {"a": 8.898, "b": 9.325, "c": 10.124}, "sites": [["Cu", "4a", 0, 0, 0], ["Cu", "4a", 0, 0, 0.2346], ["Cu", "8b", 0.25, 0.25, 0.1145], ["Cu", "8c", 0, 0.2482, 0.8621], ["Cu", "8d", 0.2492, 0, 0.3641], ["N", "4a", 0, 0, 0.6252], ["O", "4a", 0, 0, 0.7497], ["O", "8c", 0, 0.1168, 0.5655], ["O", "16e", 0.1483, 0.1431, 0.2566], ["O", "16e", 0.148, 0.14, 0.9735]], "relaxed_in": "r²SCAN", "starting_structure": "a calculated one from the Materials Project"}, "values": {"has_imaginary_modes": true, "most_imaginary_frequency_cm-1": -40, "most_imaginary_at": "q = (1, 0, 0)", "highest_frequency_cm-1": 1412, "optical_frequencies_at_gamma_cm-1": [34, 59, 67, 103, 124, 125, 132, 132, 136, 140, 148, 160, 166, 169, 177, 187, 187, 194, 204, 209, 218, 220, 255, 266, 266, 306, 313, 320, 325, 349, 391, 396, 405, 418, 430, 450, 454, 459, 461, 478, 499, 504, 509, 518, 534, 540, 549, 559, 572, 573, 585, 714, 722, 762, 1075, 1346, 1402], "frequencies_at_zone_boundary_cm-1": {"q = (1, 0, 0)": [-40, 60, 61, 78, 111, 112, 113, 113, 127, 131, 134, 137, 138, 152, 154, 162, 166, 169, 170, 179, 199, 226, 229, 230, 233, 241, 245, 279, 287, 317, 339, 347, 359, 375, 383, 386, 423, 425, 441, 443, 447, 450, 457, 459, 479, 484, 490, 504, 508, 553, 599, 607, 610, 623, 713, 722, 761, 1075, 1349, 1409], "q = (0, 1, 0)": [-37, 40, 65, 83, 109, 112, 114, 114, 121, 124, 130, 138, 143, 146, 160, 160, 167, 172, 181, 185, 195, 221, 223, 229, 238, 239, 243, 273, 291, 302, 306, 310, 395, 398, 401, 405, 405, 417, 424, 435, 448, 450, 452, 465, 488, 495, 499, 504, 513, 529, 595, 610, 616, 621, 713, 722, 762, 1075, 1347, 1412], "q = (1/2, 1/2, 1/2)": [18, 52, 62, 78, 82, 88, 99, 123, 127, 134, 141, 143, 146, 151, 154, 159, 164, 172, 174, 183, 192, 200, 206, 230, 235, 252, 257, 276, 296, 307, 328, 346, 366, 387, 403, 404, 413, 430, 439, 444, 449, 453, 470, 477, 489, 497, 508, 514, 534, 550, 559, 572, 607, 617, 713, 722, 762, 1075, 1350, 1406], "q = (0, 0, 1)": [34, 45, 51, 60, 78, 103, 113, 114, 127, 130, 130, 134, 148, 149, 158, 159, 162, 169, 174, 184, 194, 203, 209, 219, 230, 257, 264, 264, 285, 296, 312, 372, 385, 398, 404, 408, 416, 416, 442, 454, 455, 473, 474, 492, 492, 498, 509, 537, 541, 550, 559, 562, 575, 586, 713, 722, 762, 1075, 1355, 1403]}, "dispersion_cm-1": {"(ζ, 0, 0)": {"ζ = 0": [0, 0, 0, 34, 59, 67, 103, 124, 125, 132, 132, 136, 140, 148, 160, 166, 169, 177, 187, 187, 194, 204, 209, 218, 220, 255, 266, 266, 306, 313, 320, 325, 349, 391, 396, 405, 418, 430, 450, 454, 459, 461, 478, 499, 504, 509, 518, 534, 540, 549, 559, 572, 573, 585, 714, 722, 762, 1075, 1346, 1402], "ζ = 1/2*": [-12, 42, 58, 65, 69, 100, 118, 119, 128, 129, 132, 135, 136, 144, 155, 157, 166, 177, 182, 190, 200, 205, 208, 217, 227, 251, 261, 294, 296, 305, 338, 344, 354, 386, 391, 405, 422, 429, 439, 445, 450, 463, 469, 481, 482, 495, 505, 511, 520, 551, 585, 590, 591, 613, 714, 722, 762, 1075, 1348, 1405], "ζ = 1": [-40, 60, 61, 78, 111, 112, 113, 113, 127, 131, 134, 137, 138, 152, 154, 162, 166, 169, 170, 179, 199, 226, 229, 230, 233, 241, 245, 279, 287, 317, 339, 347, 359, 375, 383, 386, 423, 425, 441, 443, 447, 450, 457, 459, 479, 484, 490, 504, 508, 553, 599, 607, 610, 623, 713, 722, 761, 1075, 1349, 1409]}, "(0, ζ, 0)": {"ζ = 0": [0, 0, 0, 34, 59, 67, 103, 124, 125, 132, 132, 136, 140, 148, 160, 166, 169, 177, 187, 187, 194, 204, 209, 218, 220, 255, 266, 266, 306, 313, 320, 325, 349, 391, 396, 405, 418, 430, 450, 454, 459, 461, 478, 499, 504, 509, 518, 534, 540, 549, 559, 572, 573, 585, 714, 722, 762, 1075, 1346, 1402], "ζ = 1/2*": [-14, 30, 61, 63, 67, 108, 110, 121, 122, 126, 136, 137, 141, 146, 146, 154, 165, 180, 180, 184, 193, 212, 215, 218, 234, 248, 260, 278, 292, 313, 319, 347, 354, 378, 395, 409, 423, 431, 438, 444, 448, 449, 470, 483, 491, 498, 505, 512, 521, 534, 580, 591, 605, 609, 714, 722, 762, 1075, 1347, 1407], "ζ = 1": [-37, 40, 65, 83, 109, 112, 114, 114, 121, 124, 130, 138, 143, 146, 160, 160, 167, 172, 181, 185, 195, 221, 223, 229, 238, 239, 243, 273, 291, 302, 306, 310, 395, 398, 401, 405, 405, 417, 424, 435, 448, 450, 452, 465, 488, 495, 499, 504, 513, 529, 595, 610, 616, 621, 713, 722, 762, 1075, 1347, 1412]}, "(0, 0, ζ)": {"ζ = 0": [0, 0, 0, 34, 59, 67, 103, 124, 125, 132, 132, 136, 140, 148, 160, 166, 169, 177, 187, 187, 194, 204, 209, 218, 220, 255, 266, 266, 306, 313, 320, 325, 349, 391, 396, 405, 418, 430, 450, 454, 459, 461, 478, 499, 504, 509, 518, 534, 540, 549, 559, 572, 573, 585, 714, 722, 762, 1075, 1346, 1402], "ζ = 1/2*": [28, 38, 39, 58, 68, 96, 103, 121, 122, 131, 131, 132, 146, 146, 154, 158, 163, 166, 167, 197, 201, 213, 217, 225, 233, 234, 248, 285, 291, 307, 313, 350, 371, 379, 397, 411, 425, 433, 447, 450, 451, 466, 475, 500, 502, 503, 510, 538, 543, 547, 553, 568, 581, 581, 713, 722, 762, 1075, 1351, 1403], "ζ = 1": [34, 45, 51, 60, 78, 103, 113, 114, 127, 130, 130, 134, 148, 149, 158, 159, 162, 169, 174, 184, 194, 203, 209, 219, 230, 257, 264, 264, 285, 296, 312, 372, 385, 398, 404, 408, 416, 416, 442, 454, 455, 473, 474, 492, 492, 498, 509, 537, 541, 550, 559, 562, 575, 586, 713, 722, 762, 1075, 1355, 1403]}}, "density_of_states": {"bin_width_cm-1": 100, "percent_of_modes": [8, 26, 13, 10, 18, 11, 3, 5, 0, 0, 2, 0, 0, 2, 2], "percent_imaginary": 0.7}, "mean_frequency_cm-1": null, "zero_point_energy_meV_per_atom": null, "vibrational_entropy_J_per_K_mol_atoms": null, "isochoric_heat_capacity_J_per_K_mol_atoms": null}, "ground_state": {"method": "r²SCAN", "program": "our DFT code", "energy_above_hull_meV_per_atom": 50, "magnetic_order": "ferrimagnetic", "kind_of_order_is_decided_in_this_method": false}, "notes_on_the_results": {"notes": ["There are imaginary modes at 2 of the 6 wavevectors that were calculated. The lowest calculated mode is 40i cm⁻¹ at the zone-boundary point q = (1, 0, 0). It has 97% of its kinetic energy on O, and moves the atoms mostly along a. O moves furthest. So in r²SCAN the crystal would distort at 0 K, but that functional can invent such a mode in a magnetic metal. In our test it gave a stable ferromagnet (hcp Co) a mode of about 250i cm⁻¹ in two codes, where PBEsol has a real one at 266 cm⁻¹.", "The sums over the modes don't count as values, since they need every mode to be real. With every imaginary mode, which is 0.7% of all, taken as a real one of the same size, the sums over the zone give a mean frequency of 370 cm⁻¹, a zero-point energy of 68.7 meV per atom, and at 298 K an entropy of 21.6 and a heat capacity of 19.0 J/(K·mol of atoms). The lowest gap in the spectrum runs from 623 to 713 cm⁻¹.", "It's calculated as a metal, without LO–TO splitting, so if the real crystal has a gap, the top of each band of modes may be too low.", "The remaining notes are on the crystal's structure and ground state.", "The magnetic order is undecided, since the lowest states are too close to rank with confidence."]}, "run_times": {"this_property": ["Our DFT code, r²SCAN single point, 514 runs (spin-polarised): from 54 s (20 atoms, 6×6×6 k-mesh) to 22 min (40 atoms, 256 k-points) on 16 vCPUs (Intel Xeon), summing to 42 h.", "phonopy, phonon spectrum and thermal properties from given force constants (20 atoms): 3 s on 4 vCPUs (Intel Xeon).", "phonopy, phonon density of states from given force constants (20 atoms): 2 s on 4 vCPUs (Intel Xeon).", "phonopy, phonon dispersion from given force constants (20 atoms): 2 s on 4 vCPUs (Intel Xeon).", "Together these used 669 vCPU-hours."]}}